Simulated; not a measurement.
{"material": "amorphous Si₅₂N₃₈O₁₀ at 2.454 g/cm³", "nominal_atomic_percent": {"N": 38.0, "O": 10.0, "Si": 52.0}, "how_its_cells_were_made": "Learned potentials (NEPs) cooled 6 melts of about 100 atoms (starting temperature 3700 to 4300 K) at 6.6 to 28 K/ps, at the stated density. Of several coolings of each, the amorphous one of lowest energy was annealed by the learned potential PET-MAD. The amorphous ones were 5 from NEP89 and 1 from the NEP fitted to PBEsol. VASP, in r²SCAN+rVV10 without spin, then relaxed each glass's atoms at 0 K. Springs hindered gas molecules from forming while it was hot. The density is an input. So fast a quench leaves far more dangling bonds than a real film has, and the composition may really crystallise or unmix.", "cells": 6, "density": {"method": "It's an input.", "g_per_cm3": 2.45}, "pressure": {"method": "The static pressure at that density, in r²SCAN+rVV10 by our DFT code.", "known_error": "It was within 1.5 GPa of VASP's in 19 films. It depends on the quench, and isn't a prediction of a deposited film's stress.", "gpa": -3.7}, "thermal_conductivity": {"method": "Calculated by the harmonic theory of Allen and Feldman, in r²SCAN+rVV10 without spin, by our plane-wave PAW DFT code. That relaxed each cell's atoms again at its volume, to 0.003 eV/Å, and found its force constants by perturbation theory, at 500 eV and the k-point (¼, ¼, ¼). They were interpolated to 4×4×4 wavevectors, with the long-ranged forces of the Born charges. Those forces are left out in cells 4 and 5, where the filled and empty levels at that k-point, which may be a defect's, lie within 0.5 eV, and the levels there are smeared by 0.05 eV. A mode's diffusivity sums its couplings to the others by the heat flux, and we gave that sum's delta function a Gaussian's standard deviation of 1.5 meV, which is four spacings of the lower half of the modes. The modes have Bose–Einstein statistics, and the structure is frozen at every temperature. Anharmonicity, the long free paths of sound waves, any electrons' heat and a film's interfaces are left out.", "known_error": "It failed its check, and can read far too low. For 17 films of silicon nitride, silicon and carbon at room temperature, it gave a median 0.7 of the measured value, and 0.4 to 1.0 for eight in ten. It told them apart no better than one constant does. Hydrogenated silicon came out at a third of the measured value, and a bulk diamond-like carbon at under a tenth. Three carbon films read 0.8 to 1.5 at room temperature, and 0.4 to 0.9 at 100 K.", "numerical_tests": "In tests on ten networks' cells, more k-points moved the value at 300 K by 1% or less, and the Born charges' forces by up to 3%. Twice the atoms raised silicon's by 11%. VASP's force constants, with our own sum, agreed within about 1% in one cell.", "cautions": ["Some of these results are doubtful; see the notes after them."], "at_300_k_w_per_m_k": 0.891, "its_standard_error_over_the_cells": 0.02, "by_cell_at_300_k_w_per_m_k": {"1": 0.844, "2": 0.919, "3": 0.906, "4": 0.83, "5": 0.93, "6": 0.919}, "thermal_diffusivity_at_300_k_mm2_per_s": 0.505, "by_temperature_w_per_m_k": {"100 K": 0.396, "150 K": 0.592, "200 K": 0.729, "250 K": 0.824, "300 K": 0.891, "400 K": 0.978, "500 K": 1.03, "600 K": 1.06}, "notes_on_the_results": {"cautions": ["In cell 6, some interpolated modes away from Γ are imaginary, and are left out.", "In every cell, halving or doubling the Gaussian changes the value at 100 K by 10 to 21%."]}}, "minimum_thermal_conductivity": {"method": "Cahill and Pohl's formula, for comparison, with the speeds of sound from Voigt's averages of VASP's r²SCAN+rVV10 elastic constants. For those a learned potential proposed how the ions follow a strain.", "known_error": "For 17 films, the value at 300 K was a median 0.75 of the measured one, and 0.55 to 1.5 for eight in ten. It told them apart no better than one constant does.", "longitudinal_and_transverse_speeds_km_per_s": [8.3, 5.0], "at_300_k_w_per_m_k": 1.3, "at_high_temperature_w_per_m_k": 1.7}, "thermodynamics": {"method": "Our harmonic sums over the same r²SCAN+rVV10 modes of our DFT code, at constant volume.", "known_error": "They weren't checked against measurements. They leave out anharmonicity, expansion, the glass transition and the configurational entropy.", "heat_capacity_j_per_g_k": {"100 K": 0.212, "150 K": 0.372, "200 K": 0.51, "250 K": 0.625, "300 K": 0.719, "400 K": 0.853, "500 K": 0.939, "600 K": 0.995}, "vibrational_entropy_at_300_k_j_per_k_and_mole_of_atoms": 12.9, "zero_point_energy_mev_per_atom": 96.5}, "vibrations": {"method": "Our sums over the same harmonic r²SCAN+rVV10 modes and Allen–Feldman diffusivities of our DFT code, with the cells pooled. A participation ratio is 1 where all atoms share a mode's energy equally.", "known_error": "They weren't checked against measurements. In four cells of various glasses, VASP's wavenumbers agreed within about 5 cm⁻¹ (root mean square). So small a cell describes the lowest band poorly, and overstates a localised mode's participation ratio.", "columns": ["per cent of the modes", "their mean diffusivity in mm²/s", "per cent of the conductivity at 300 K", "their mean participation ratio at Γ", "per cent of the infrared intensity at Γ, by the Born charges of cells 1, 2, 3 and 6"], "by_wavenumber_per_cm": {"0 to 100": [2.0, 1.82, 11.7, 0.2, 0.2], "100 to 200": [11.0, 0.735, 24.6, 0.38, 0.7], "200 to 300": [14.1, 0.618, 24.7, 0.48, 1.3], "300 to 400": [15.2, 0.502, 19.4, 0.48, 3.1], "400 to 500": [12.8, 0.363, 10.3, 0.42, 6.1], "500 to 600": [8.2, 0.259, 3.9, 0.33, 4.7], "600 to 700": [7.1, 0.18, 2.0, 0.27, 5.9], "700 to 800": [7.4, 0.107, 0.9, 0.15, 19.1], "800 to 900": [9.0, 0.146, 1.2, 0.18, 28.2], "900 to 1000": [7.5, 0.173, 0.9, 0.17, 18.6], "1000 to 1100": [4.1, 0.137, 0.3, 0.12, 8.8], "1100 to 1200": [1.3, 0.032, 0.0, 0.04, 2.6], "1200 to 1300": [0.2, 0.017, 0.0, 0.02, 0.7]}}, "dielectric_response": {"method": "Perturbation theory in r²SCAN+rVV10 by our DFT code, on a shifted 2×2×2 mesh, with the ions' part from the harmonic modes at Γ. One soft mode can dominate that part in a cell, so these are medians over cells 1, 2, 3 and 6.", "known_error": "These weren't checked against measurements, and defect levels in a quenched cell's gap can inflate them. In 16 cells the electronic constant was a median 7% above that of a method in VASP, and the static one 11%.", "electronic_dielectric_constant": 6.43, "static_dielectric_constant": 11.1, "mean_born_charges_e": {"N": -2.71, "O": -2.17, "Si": 2.41}}, "notes_on_the_results": {"remarks": ["The cells that count have small voids, as 2% of their volume lies over 2.5 Å from any atom."]}, "run_times": ["r²SCAN+rVV10 relaxation, perturbation theory with a field and Allen–Feldman sums in our DFT code, 4 runs (100 atoms): 703 to 822 s each on 16 vCPUs (AMD EPYC).", "r²SCAN+rVV10 relaxation, perturbation theory and Allen–Feldman sums in our DFT code, 2 runs (100 atoms): 545 to 609 s each on 16 vCPUs (AMD EPYC)."]}